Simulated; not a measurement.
{"material": "amorphous Al₆₄Si₃₆ oxide", "nominal_atomic_percent": {"Al": 23.88, "O": 62.69, "Si": 13.43}, "how_its_cells_were_made": "The learned potential PET-MAD-S 1.6 cooled 6 melts of about 100 atoms (starting temperature 3500 to 4000 K) at 78 to 88 K/ps, with its pressure corrected to DFT's, to 45% of their starting temperature, and then to 300 K in a few ps. VASP, in r²SCAN+rVV10 without spin, then relaxed each glass's atoms and volume at 0 K. Springs kept the hot anions from pairing. So fast a quench leaves more disorder than a real glass has, and the composition may really crystallise or unmix.", "cell": "Number 1 of 6. One cell's values scatter about the glass's.", "atoms_in_the_cell": {"Al": 24, "O": 62, "Si": 13}, "structure": {"method": "A learned potential's quench, last relaxed in r²SCAN+rVV10 by our DFT code.", "cubic_cell_side_angstrom": 10.515, "positions_angstrom": {"Al": [[5.07, 0.26, 2.76], [7.95, 7.28, 8.96], [10.48, 6.02, 3.71], [8.74, 1.46, 3.72], [5.47, 1.44, 7.88], [3.01, 8.03, 1.0], [9.84, 5.95, 6.68], [1.89, 10.2, 2.82], [5.78, 6.45, 0.38], [4.77, 5.29, 4.22], [9.43, 10.03, 8.73], [2.01, 9.43, 9.46], [6.71, 9.62, 7.38], [8.38, 7.6, 2.05], [5.29, 3.11, 0.15], [1.15, 8.6, 6.88], [7.66, 4.53, 0.66], [2.94, 2.03, 1.36], [7.77, 7.08, 5.5], [8.41, 1.75, 6.76], [0.41, 3.4, 1.86], [3.12, 5.06, 1.59], [10.34, 5.71, 0.63], [0.53, 7.15, 9.1]], "O": [[10.45, 2.84, 9.12], [6.34, 7.41, 9.59], [2.17, 3.46, 8.0], [7.37, 8.82, 5.85], [3.58, 9.4, 10.48], [0.73, 5.34, 9.4], [7.82, 2.9, 3.74], [0.35, 8.98, 8.68], [5.38, 1.9, 3.15], [2.63, 8.52, 2.74], [5.72, 10.1, 1.25], [8.35, 6.68, 7.29], [3.32, 0.53, 2.32], [6.82, 2.97, 1.28], [5.82, 4.78, 0.08], [2.66, 8.86, 7.89], [0.43, 4.28, 3.68], [2.3, 3.19, 5.39], [6.25, 6.22, 5.51], [1.11, 0.32, 4.17], [4.19, 6.83, 7.19], [9.47, 6.96, 9.97], [2.74, 8.47, 5.57], [5.85, 4.54, 3.12], [0.65, 6.97, 7.29], [0.02, 9.55, 6.05], [1.42, 6.77, 4.24], [4.42, 4.6, 5.8], [9.46, 0.88, 7.77], [1.23, 2.24, 0.64], [3.74, 3.58, 0.97], [10.43, 4.39, 7.02], [9.66, 1.32, 2.23], [4.31, 1.49, 0.12], [6.0, 5.1, 7.93], [1.89, 2.63, 2.77], [9.33, 6.28, 5.02], [5.59, 0.01, 8.99], [7.62, 7.87, 3.66], [1.73, 0.63, 9.31], [4.2, 6.93, 4.03], [8.08, 4.54, 9.45], [9.58, 1.51, 5.31], [4.01, 1.82, 7.08], [5.08, 9.29, 6.84], [8.8, 9.22, 1.45], [7.37, 6.32, 1.3], [9.91, 6.68, 2.18], [9.79, 0.51, 10.28], [0.85, 9.97, 1.47], [1.73, 7.77, 10.33], [4.03, 6.58, 1.08], [6.04, 2.75, 8.98], [8.01, 9.06, 8.5], [1.47, 1.2, 6.63], [6.86, 0.84, 6.92], [1.37, 5.03, 1.36], [7.79, 3.33, 7.08], [9.45, 4.23, 1.17], [5.46, 9.58, 3.96], [7.87, 0.01, 3.83], [3.16, 4.74, 3.38]], "Si": [[7.06, 3.96, 8.35], [0.56, 1.56, 9.83], [9.82, 10.44, 1.36], [5.23, 5.67, 6.67], [4.89, 10.46, 10.45], [2.78, 7.58, 4.14], [1.99, 3.74, 3.95], [7.0, 9.29, 4.29], [6.45, 3.07, 2.91], [0.7, 4.06, 8.37], [2.56, 2.41, 6.79], [0.41, 0.54, 5.6], [3.84, 8.36, 6.87]]}}, "density": {"method": "The volume that VASP's r²SCAN+rVV10 gave after the learned potential's quench.", "known_error": "It was 4% from the measured density (root mean square) in 45 oxide glasses and dense films.", "g_per_cm3": 2.86}, "thermal_conductivity": {"method": "Calculated by the harmonic theory of Allen and Feldman, in r²SCAN+rVV10 without spin, by our plane-wave PAW DFT code. That relaxed the cell's atoms again at its volume, to 0.003 eV/Å, and found its force constants by perturbation theory, at 500 eV and Γ. They were interpolated to 4×4×4 wavevectors, with the long-ranged forces of the Born charges. A mode's diffusivity sums its couplings to the others by the heat flux, and we gave that sum's delta function a Gaussian's standard deviation of 1.5 meV, which is four spacings of the lower half of the modes. The modes have Bose–Einstein statistics, and the structure is frozen at every temperature. Anharmonicity, the long free paths of sound waves, any electrons' heat and a film's interfaces are left out.", "known_error": "It usually reads low, and it failed its check on films. For about 55 bulk oxide glasses at room temperature, it gave a median 0.8 of the measured value, and 0.65 to 1.1 for eight in ten. About a quarter of those were measured as diffusivities, which we multiplied by our own heat capacities. For 19 oxide and nitride films the median was 0.8 too, but that range was 0.5 to 1.6, and it predicted the changes between one laboratory's films no better than assuming none. In–Zn and In–Ga–Zn oxides read 0.45 to 0.75, and no oxide of Hf or Zr could be checked. Other temperatures are nearly unchecked, and the cold values can be much lower still, as Si₃N₄'s was at 100 K.", "at_300_k_w_per_m_k": 1.19, "along_x_y_and_z_at_300_k_w_per_m_k": [1.19, 1.21, 1.17], "by_temperature_w_per_m_k": {"100 K": 0.487, "150 K": 0.747, "200 K": 0.941, "250 K": 1.08, "300 K": 1.19, "400 K": 1.32, "500 K": 1.4, "600 K": 1.45}}, "dielectric_response": {"method": "Perturbation theory in r²SCAN+rVV10 by our DFT code, on a shifted 2×2×2 mesh, with the ions' part from the harmonic modes at Γ. One soft mode can dominate that part in a cell.", "known_error": "These weren't themselves checked against measurements. In 356 oxide cells both constants were a median 2% above those of a method in VASP, whose static constant erred by about 25% against measured oxides. That one was 1.6 to 1.8 times too high for five of nine films with much La or Zr, and only 0.4 to 0.6 of the four highest measured constants, those of Nb₂O₅, SrTa₂O₆, LaLuO₃ and a bismuth borate.", "electronic_dielectric_constant": 2.6, "static_dielectric_constant": 6.89, "mean_born_charges_e": {"Al": 2.76, "O": -1.74, "Si": 3.18}}, "run_times": ["r²SCAN+rVV10 relaxation, perturbation theory with a field and Allen–Feldman sums in our DFT code (99 atoms): 303 s on 16 vCPUs (AMD EPYC)."]}